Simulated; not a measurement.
{"formula": "LiTa2SbO8", "space_group": "Cmmm", "property": "effective masses", "method": {"name": "r²SCAN without spin–orbit coupling or phonons, as the bare bands' conductivity masses, averaged over each edge's carriers at 300 K", "program": "The DFT code and BoltzTraP2 26.3.1", "known_error": "In our tests against HSE06 with spin–orbit coupling, r²SCAN's mean masses were 8% off for the electrons of 12 semiconductors and 13% off for the holes of nine, which were mostly too light."}, "notes": ["A carrier's mass is the harmonic mean over directions.", "The distance to the next band is the least at one k-point, among the states within 0.1 eV of the edge.", "The remaining notes are on the crystal's structure and ground state.", "The gap in r²SCAN is typically 20 to 30% too narrow, by our tests."], "values": {"electron_mass_mₑ": 0.95, "electron_masses_by_direction_mₑ": {"along c": 0.59, "along a": 1.2, "along b": 1.6}, "electron_density_of_states_mass_mₑ": 0.98, "effective_density_of_conduction_states_at_300_K_per_cm3": 2.4e+19, "conduction_bottom_at": "Γ", "distance_to_the_next_conduction_band_eV": 1.6, "hole_mass_mₑ": 1.9, "hole_masses_by_direction_mₑ": {"along a": 1.8, "along c": 1.9, "along b": 2.0}, "hole_density_of_states_mass_mₑ": 1.8, "effective_density_of_valence_states_at_300_K_per_cm3": 6.3e+19, "valence_top_at": "Γ", "distance_to_the_next_valence_band_eV": 0.44}, "structure": {"cell": {"a": 6.534, "b": 6.709, "c": 6.203}, "sites": [["Li", "2a", 0, 0, 0], ["Ta", "4l", 0, 0.5, 0.2389], ["Sb", "2d", 0, 0, 0.5], ["O", "4i", 0, 0.3128, 0], ["O", "4j", 0, 0.3022, 0.5], ["O", "8o", 0.2035, 0, 0.2689]], "relaxed_in": "r²SCAN", "starting_structure": "a calculated one from the Alexandria database"}, "ground_state": {"method": "r²SCAN", "program": "dft", "energy_above_hull_meV_per_atom": 21, "magnetic_order": "none"}, "run_times": {"this_property": ["r²SCAN single point with band energies (12 atoms, 72 k-points, bands at 80 k-points): 18 s on 4 vCPUs (Intel Xeon).", "r²SCAN single point with band energies, 4 runs (12 atoms, 72 k-points): from 7 s to 10 s (both of those: bands at 320 k-points) on 16 vCPUs (Intel Xeon), summing to 35 s.", "BoltzTraP2, band interpolation and Boltzmann transport (12 atoms, 2 bands, 466 irreducible k-points): 5 s on 4 vCPUs (AMD EPYC).", "Together these used 11 vCPU-minutes."]}}